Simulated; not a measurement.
{"formula": "La2ScNiRh2Sn3", "space_group": "Amm2", "property": "optical response and colour of a metal", "method": {"name": "r²SCAN", "program": "dft", "known_error": "In our tests on 21 metals, its reflectance near 633 nm missed the measured one by 4 percentage points in the median, but by 19 to 28 in copper, TiN and AuAl₂, and in an earlier test by 38 in VN."}, "notes": ["The spectrum is that of independent particles, without local fields or spin–orbit coupling. The free electrons' damping isn't calculated, but taken as 0.1 eV. The transitions between bands are smeared by 0.1 eV, and their lifetimes, which would smooth peaks and dips, are left out.", "A reflectance is a flat surface's at normal incidence, and the colour is that of its mirror reflection in daylight. They and ε are means over polarisations. The film is free-standing and has that mean ε, and the sunlight is AM1.5G. The sphere is far smaller than the wavelength, and a value for a range is a mean over photon energy.", "r²SCAN misplaces the f levels of La, so the transitions from or to them are unreliable.", "The lowest plasmon is taken as the first energy at which ε₁ rises through zero with an ε₂ under 2, or under 5 if that zero is sharp. The strongest peak of energy loss can lie far higher. Over 8 eV ε₁ often grazes zero, so the plasmon can be many eV wide, and another zero could have counted. Its energy hasn't been tested against measurement."], "values": {"unscreened_plasma_energy_of_free_electrons_eV": 2.97, "least_unscreened_plasma_energy_over_polarisations_eV": 2.46, "polarisation_of_plasmon_and_onset": "along a", "lowest_plasmon_eV": 13.73, "interband_onset_eV": null, "reflectance_percent": {"450 nm": 52, "550 nm": 52, "633 nm": 54, "650 nm": 54}, "permittivity_at_633_nm": {"ε1": 3.5, "ε2": 23}, "interband_ε2": {"0.5 eV": 34, "0.75 eV": 20, "1 eV": 26, "1.25 eV": 27, "1.5 eV": 30, "2 eV": 23, "3 eV": 16, "5 eV": 9.3}, "colour_CIELAB": {"L*": 77, "a*": 2, "b*": 0, "C*": 2}, "sunlight_absorbed_by_an_opaque_piece_percent": 46, "daylight_through_a_10_nm_film_percent": 21, "width_of_hyperbolic_range_eV": 0.0, "absorption_of_a_small_sphere_in_water_um2_per_um3": {"400 to 700 nm": 13, "700 to 1350 nm": 4.1}, "mean_interband_ε2_from_800_to_2500_nm": 26}, "structure": {"cell": {"a": 3.999, "b": 12.998, "c": 7.393}, "sites": [["La", "4d", 0, 0.2076, 0], ["Sc", "2a", 0, 0, 0.3833], ["Ni", "2a", 0, 0, 0.7757], ["Rh", "4e", 0.5, 0.1577, 0.2904], ["Sn", "2b", 0.5, 0, 0.0404], ["Sn", "4e", 0.5, 0.1172, 0.6594]], "relaxed_in": "r²SCAN", "starting_structure": "a calculated one from the Open Quantum Materials Database"}, "ground_state": {"method": "r²SCAN", "program": "dft", "energy_above_hull_meV_per_atom": 71, "magnetic_order": "none"}, "notes_on_the_results": {"notes": ["The free electrons' plasma energy is 2.97 eV (3.7 along a, 2.6 along b and 2.5 along c). The plasmon is given for light polarised along a, where the crystal conducts best. That polarisation's ε₁ first rises through zero at 0.67 eV, but with an ε₂ of 16 that is too damped to count as a plasmon. The lowest zero that is sharp, or has little loss, is the plasmon at 13.73 eV.", "Up to 8 eV, the mean ε₂ of the transitions between bands has a local peak of 30 at 1.4 eV. For light polarised along a, the ε₂ of the transitions between bands is already over 1 at 0.3 eV, the lowest energy that is looked at, so no onset is given. A clear window, in which it stays under 1 just above the plasmon, is looked for only where the plasmon lies under 5 eV.", "At 633 nm, by axis, ε is 5.2 + 24i along a, 5.9 + 21i along b and −0.80 + 25i along c. Depending on the polarisation, it reflects 54% along a, 51% along b and 58% along c, a contrast of 7 points.", "The absorption of a small sphere of it in water has no strong, clear peak between 0.5 and 5 eV, but rises to 57 μm² per μm³ by 5 eV. The sphere's plasmon needs ε₁ near −3.5 and a small ε₂.", "From 1.92 eV to 2.25 eV, ε₁ is negative for one polarisation and positive for another, and that is the widest of several such stretches. But to count as hyperbolic it has to be larger in size than ε₂ in both, and no such range is 0.05 eV wide. Within that stretch it comes nearest at 2.12 eV, where ε is 3.8 + 23i along a, 5.6 + 20i along b and −2.1 + 21i along c."]}, "run_times": {"this_property": ["r²SCAN single point with independent-particle optics (9 atoms, 324 k-points, 164 bands, k·p interpolation between the k-points): 2.7 min on 4 vCPUs (AMD EPYC)."]}}